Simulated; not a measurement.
{"formula": "La2Co2O5", "space_group": "Pnma", "property": "electric field gradients and quadrupole couplings", "method": {"name": "r²SCAN+U (U = 2.3 eV on Co)", "program": "dft", "known_error": "In our tests on 74 crystals, none a known magnet or with a U, 83 quadrupole couplings lay typically 10% from the measured ones, but small ones can be far off, and in four salts with nearly degenerate d orbitals Fe's Mössbauer splittings were mostly 1.6 to 3 times too large."}, "notes": ["The gradients are for atoms at rest. Vzz is the tensor's principal value of largest size. A coupling is the size of eQVzz/h, for the isotope's tabulated quadrupole moment Q (Stone, IAEA, INDC(NDS)-0833, 2021). A site's number counts its element's sites in the structure's order.", "The gradients are those of the magnetic state, whose order, uneven filling of the orbitals or slight distortion can give a site a gradient or an asymmetry that the structure's symmetry forbids. Where it makes a site's atoms differ, the largest is given. An NQR line leaves out the hyperfine field of that order, which would split it.", "The remaining notes are on the crystal's structure and ground state.", "In our tests on oxides, the gap in r²SCAN with a U missed measured ones by 0.5 eV on average, and was about as often too wide as too narrow.", "r²SCAN+U can choose the wrong magnetic order, or give one to a crystal that really has none."], "caution": "Some of these results are doubtful; see the notes after them.", "values": {"sites": {"La": {"Vzz_1e21_V_per_m2": 15.0, "asymmetry": 0.37, "isotope": "139La", "quadrupole_coupling_size_MHz": 74.5, "highest_NQR_line_MHz": 15.7}, "Co1": {"Vzz_1e21_V_per_m2": -10.8, "asymmetry": 0.27, "Vzz_axis": "at 65° to its shortest bond (to O)", "isotope": "59Co", "quadrupole_coupling_size_MHz": 110, "highest_NQR_line_MHz": 23.3}, "Co2": {"Vzz_1e21_V_per_m2": 2.88, "asymmetry": 0.92, "Vzz_axis": "at 63° to its shortest bond (to O)", "isotope": "59Co", "quadrupole_coupling_size_MHz": 29.3, "highest_NQR_line_MHz": 5.7}, "O1": {"Vzz_1e21_V_per_m2": 4.09, "asymmetry": 0.89, "isotope": "17O", "quadrupole_coupling_size_MHz": 2.53, "highest_NQR_line_MHz": 0.681}, "O2": {"Vzz_1e21_V_per_m2": 4.12, "asymmetry": 0.51, "isotope": "17O", "quadrupole_coupling_size_MHz": 2.55, "highest_NQR_line_MHz": 0.731}, "O3": {"Vzz_1e21_V_per_m2": 3.28, "asymmetry": 0.29, "isotope": "17O", "quadrupole_coupling_size_MHz": 2.03, "highest_NQR_line_MHz": 0.599}}}, "structure": {"cell": {"a": 5.523, "b": 15.888, "c": 5.676}, "sites": [["La", "8d", 0.0303, 0.1125, 0.4862], ["Co", "4a", 0, 0, 0], ["Co", "4c", 0.0508, 0.25, 0.9467], ["O", "4c", 0.4071, 0.25, 0.8807], ["O", "8d", 0.0326, 0.6407, 0.9213], ["O", "8d", 0.284, 0.0172, 0.7821]], "relaxed_in": "r²SCAN+U (U = 2.3 eV on Co)", "starting_structure": "a calculated one from the Materials Project"}, "ground_state": {"method": "r²SCAN+U", "program": "dft", "energy_above_hull_meV_per_atom": 24, "magnetic_order": "antiferromagnetic"}, "notes_on_the_results": {"notes": ["By Löwdin's projections, Co1's d orbitals hold 7.27 electrons, and dxy + dx²−y² − (dxz + dyz)/2 − dz² is −0.60, with z along the axis of Vzz; Co2's d orbitals hold 7.27 electrons, and dxy + dx²−y² − (dxz + dyz)/2 − dz² is +0.04, with z along the axis of Vzz. These counts move charge from anions to cations, so they compare only between sites with like neighbours, and to about 0.03 electron. A positive imbalance makes Vzz more positive, but uneven p orbitals, which aren't counted, often outweigh it.", "Where the asymmetry is near 1, Vzz's sign and axis say little.", "The remaining notes are on the crystal's structure and ground state.", "The electrons with a U may settle in several states, and this is the lowest that a search found in this cell."]}, "run_times": {"this_property": ["r²SCAN+U single point with electric field gradients (36 atoms, 100 k-points, spin-polarised): 95 s on 16 vCPUs (AMD EPYC).", "r²SCAN+U single point (36 atoms, 100 k-points, spin-polarised): 1.8 min on 16 vCPUs (AMD EPYC).", "Together these used 54 vCPU-minutes."]}}